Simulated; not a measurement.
{"formula": "Ta2NiS5", "space_group": "Cmcm", "property": "the gap, split-off energies, and Rashba and valley splittings of an insulator", "method": {"name": "a study of the band edges with spin–orbit coupling, starting from the crystal as relaxed in HSE06", "program": "dft", "settings": {"functional": "r2SCAN"}, "run_in": "r²SCAN with spin–orbit coupling", "as_run": ["The DFT code calculated the crystal again in r²SCAN with spin–orbit coupling, self-consistently and with no atom moved."], "in_general": "The DFT code finds the band edges self-consistently with spin–orbit coupling, on the ground state's structure. A Rashba or other linear coefficient is half the slope at which the spins' branches part, from where time reversal joins them. In r²SCAN, split-off energies lie typically 5% under the measurements in Carrier and Wei (arXiv:cond-mat/0403409). One giant Rashba splitting matches Sakano's photoemission (arXiv:1205.3005). The gaps are too narrow. The DFT code gives the levels and spins. Our own scripts take their differences and slopes, and take the crystal field out of a split-off energy by Hopfield's model."}, "notes": ["The DFT code calculated the crystal again in r²SCAN with spin–orbit coupling, self-consistently and with no atom moved.", "The crystal has an inversion, which with time reversal keeps every level twofold, so no band's spins are split."], "values": {"band_gap_with_spin–orbit_coupling_in_r²SCAN_in_eV": 0.08, "split-off_energy_of_the_valence_edge_in_r²SCAN_in_eV": null, "spin_splitting_at_the_valence_edge_in_r²SCAN_in_meV": 0, "linear_coefficient_of_the_valence_edge's_spin_splitting_in_r²SCAN_in_eV_Å": 0, "share_of_Rashba's_pattern_in_the_valence_edge's_spins_in_r²SCAN_in_%": 0, "share_of_the_valence_edge's_spins_on_one_axis_in_r²SCAN_in_%": null, "overall_share_of_the_valence_edge's_spins_on_one_axis_in_r²SCAN_in_%": null, "split-off_energy_of_the_conduction_edge_in_r²SCAN_in_eV": null, "spin_splitting_at_the_conduction_edge_in_r²SCAN_in_meV": 0, "linear_coefficient_of_the_conduction_edge's_spin_splitting_in_r²SCAN_in_eV_Å": 0, "share_of_Rashba's_pattern_in_the_conduction_edge's_spins_in_r²SCAN_in_%": 0, "share_of_the_conduction_edge's_spins_on_one_axis_in_r²SCAN_in_%": null, "overall_share_of_the_conduction_edge's_spins_on_one_axis_in_r²SCAN_in_%": null, "valley_splitting_of_the_valence_edge_in_r²SCAN_in_meV": 0}, "structure": {"cell": {"a": 3.425, "b": 13.745, "c": 15.118}, "sites": [["Ni", "4c", 0, 0.2005, 0.25], ["Ta", "8f", 0, 0.2765, 0.61], ["S", "4c", 0, 0.8078, 0.25], ["S", "8f", 0, 0.1024, 0.1343], ["S", "8f", 0, 0.3378, 0.0505]], "relaxed_in": "HSE06", "starting_structure": "a calculated one from the Materials Project"}, "notes_on_the_results": {"notes": ["Band gap with the coupling: 0.08 eV, direct, at Γ, against 0.07 eV without it.", "Without the coupling, neither edge is a threefold level that lies clear of the other bands, so no split-off energy is given."]}, "run_times": {"this_calculation": ["r²SCAN single point (16 atoms, 40 k-points): 9 s on 4 vCPUs (AMD EPYC).", "r²SCAN+SOC single point with band energies (16 atoms, 80 k-points, with a search for the band edges over many further k-points): 25 s on 16 vCPUs (Intel Xeon).", "Together these used 7.3 vCPU-minutes."]}}